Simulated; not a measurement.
{"property": "hyperfine couplings of a paramagnetic defect, as ESR and ENDOR would see them", "host": "β-Si₃N₄", "formula": "Si3N4", "defect": "Ge on a site of Si next to Ge on a site of Si", "symbol": "Ge_Si–Ge_Si", "charge": -1, "spin_S": "1/2", "method": "Every coupling is calculated by DFT, and not measured, in the plane-wave PAW program VASP 6.6.1 (a patched build), with the tensors as in Szász, Hornos, Marsman and Gali (Phys. Rev. B 88, 075202). Each is under its method's name: the screened hybrid HSE06; DD-PBE0, an unscreened hybrid with a share of 1/ε∞ = 0.248 of exact exchange (with ε∞ from r²SCAN in our DFT code); the meta-GGA r²SCAN; or the GGA PBEsol. With less exact exchange a trapped carrier tends to spread further. The cell has 168 sites, on r²SCAN's lattice from our DFT code, with the Γ point alone, a cutoff of 400 eV and the PAW files Ge_d_GW, N and Si_GW. The starting structure and the spin came from an earlier search over sites, shapes and spins, in r²SCAN and HSE06 in our DFT code. HSE06 relaxed it at that spin, aiming at forces under 0.05 eV/Å. Each method was then made self-consistent at that one structure and spin, from HSE06's orbitals. The contact term includes VASP's perturbative term for the core's polarisation at N, which VASP finds with a GGA's potential in every method. It leaves out the frozen core's polarisation at Ge and Si. The calculation is scalar-relativistic, with no spin–orbit coupling, and so has no g shift and no orbital term. It has no vibrations either. Nuclear spins, moments and abundances are from EasySpin's table, after Stone (IAEA INDC(NDS)-0658 and 0650).", "lab_check": "For nuclei other than transition-metal guests' own, the method passed its check against 73 measured couplings of 45 centres: HSE06's median error in a coupling's size was 7%, with 65 within 30%. DD-PBE0's was 7%, r²SCAN's 10% and PBEsol's 19%. HSE06's median error in 16 measured quadrupole couplings' sizes was 8%, and 58 of 71 centres had the point group of their source's model. Signs weren't checked, and many of the measured values were read from abstracts or from others' tables. Another 8 measured centres have no finished calculation.", "known_error": "In tests in HSE06 on a few centres, the largest coupling of the atom with the most spin changed by up to 7% in a cell twice as large (5 centres, in SiC, AlN, Si₃N₄ and HfO₂), by up to 3% with a higher cutoff and finer grids (9 centres), and by under 1% when relaxed further (10). In the first two of those tests, weaker couplings changed by up to 11% and 6%. All of those were at the Γ point. For five more centres in smaller cells of InGaZnO₄, In₂O₃ and ZnO, three of them at a mean-value point, the higher cutoff and finer grids changed none by over 4%. In narrower gaps the spin reaches further, and the errors are larger: for Se⁺ in Si, in PBEsol, 512 sites on a mesh changed the nearest Si's coupling by about 20%, and a weaker one by over a factor of two. Each PAW file was tested on a few small radicals or free ions, against all-electron X2C in PySCF in the same functional, with the coupling's operator by our own code. Each isotope below has VASP's error in a for the worst test with s-like spin, and for the worst with pure p or d spin, whose a comes from polarisation alone, where there was such a test. Those errors are percentages of the all-electron HSE06 value, and a positive one lies on the side away from zero. With p or d spin, much of r²SCAN's and PBEsol's difference from HSE06 in a is this error in the core's treatment, so b and the atoms' spins compare the functionals more fairly. The field gradients weren't tested in that way. Quadrupole couplings of B, Zn, Ga, Ge and In may be somewhat off. Searching 61 defects again, with three times the random moves, found a lower state at 7 of their 183 stable charges (4%).", "definitions": "Couplings are for H = S·A·I, with the state's whole spin S, and include the sign of the isotope's magnetic moment. The isotropic part a is the contact term. The axial part b is half of the dipolar principal value of largest size, so an axial tensor has a + 2b along its axis and a − b across it. At g = 2, 28.0 MHz splits a line by 1 mT. Vzz is the electric field gradient's principal value of largest size, and η is |Vxx − Vyy|/|Vzz|. In the methods other than HSE06, b and Vzz are from the principal values whose axes lie nearest to HSE06's. An atom's spin is the net spin, in electrons, of all the space that is nearer to it than to any other atom, so a vacancy's is shared among its neighbours. The parts by angular momentum are those within its PAW sphere, which misses much of a diffuse orbital and can take in some of a neighbour's. Places are in Å from the defect's middle. They and the axes are in the Cartesian frame of the primitive cell below. A small v is a vacancy.", "notes": ["In the search this charge was never the lowest, at any Fermi level in the gap, so it would be seen only out of equilibrium, as after light or irradiation."], "structure_in_HSE06": {"in_words": "One Ge lies on a 4-fold site of Si, with 4 N at 1.81 to 1.83 Å. One Ge lies on a 4-fold site of Si, with 4 N at 1.87 to 1.93 Å. Those two atoms are 3.20 Å apart.", "atoms_as_element_x_y_z_spin": ["Ge 0.19 -1.41 0.73 0.00", "Ge -0.19 1.41 -0.73 0.35", "N 0.13 -0.46 -0.80 0.00", "N 0.21 -0.51 2.32 0.00", "N 1.62 -2.56 0.75 0.00", "N -1.27 -2.53 0.74 0.00", "N 1.61 1.94 -0.71 0.03", "N -1.00 1.59 -2.46 0.16", "N -1.00 1.54 1.01 0.17"]}, "spin_on_all_atoms_by_element": {"HSE06": {"Ge": 0.35, "N": 0.49, "Si": 0.16}, "DD-PBE0": {"Ge": 0.35, "N": 0.49, "Si": 0.16}, "r²SCAN": {"Ge": 0.35, "N": 0.5, "Si": 0.15}, "PBEsol": {"Ge": 0.31, "N": 0.49, "Si": 0.19}}, "isotopes": {"⁷³Ge": {"I": "9/2", "γ/2π_MHz/T": -1.49, "Q_barn": -0.19, "natural_abundance_percent": 7.73, "tests_on_radicals": {"with s-like spin": {"all_electron_a_in_HSE06_MHz": -209, "VASP's_error_percent": {"HSE06": -3, "r²SCAN": -4, "PBEsol": 0}}, "with pure p spin": {"all_electron_a_in_HSE06_MHz": -60.2, "VASP's_error_percent": {"HSE06": -12, "r²SCAN": -18, "PBEsol": 1}}, "VASP's_error_in_b_in_HSE06_percent": -1}}, "¹⁴N": {"I": "1", "γ/2π_MHz/T": 3.078, "Q_barn": 0.02044, "natural_abundance_percent": 99.632, "tests_on_radicals": {"with s-like spin": {"all_electron_a_in_HSE06_MHz": 127, "VASP's_error_percent": {"HSE06": 2, "r²SCAN": 13, "PBEsol": 5}}, "with pure p spin": {"all_electron_a_in_HSE06_MHz": 26.2, "VASP's_error_percent": {"HSE06": 6, "r²SCAN": 67, "PBEsol": 22}}, "VASP's_error_in_b_in_HSE06_percent": 3}}, "²⁹Si": {"I": "1/2", "γ/2π_MHz/T": -8.465, "natural_abundance_percent": 4.6832, "tests_on_radicals": {"with s-like spin": {"all_electron_a_in_HSE06_MHz": -416, "VASP's_error_percent": {"HSE06": 1, "r²SCAN": -5, "PBEsol": 2}}, "with pure p spin": {"all_electron_a_in_HSE06_MHz": -145, "VASP's_error_percent": {"HSE06": 3, "r²SCAN": -15, "PBEsol": 8}}, "VASP's_error_in_b_in_HSE06_percent": -1}}}, "about_the_shells": "No symmetry was imposed on the runs. The approximate point group has those of the crystal's operations that keep the nearby atoms within 0.07 Å (0.2 Å in a flexible network, if its bonds match), and the main spins and their couplings within 15%, in HSE06 or on a mesh if one was run. Spins and tensors are averaged over it, since the supercell and its k-point often have less symmetry than the defect. Where they split like nuclei by more than that, the group found is too low. A shell is the nuclei of one element that lie about as far from the defect's middle and whose principal values match within about 5% of the largest, by symmetry or by chance. Its values are their mean, and its place, neighbours and axis are those of one of them. Only the defect's own atoms, those with the most spin and the most strongly coupled are given, and none that lies nearly as close to the defect's image in the next cell. The values are for one frozen structure, whose spin can be gathered on fewer atoms than ESR finds. A real centre that hops or tunnels between like distortions shows their average, and one on another of the host's sites may differ.", "approximate_point_group": "C1", "shells": [{"nucleus": "⁷³Ge", "count": 1, "role": "the defect's own and the one with the most spin in HSE06", "place_Å": "-0.19 1.41 -0.73", "neighbours": "4 N at 1.87 to 1.93 Å", "spin_on_each_atom": {"HSE06": 0.349, "DD-PBE0": 0.348, "r²SCAN": 0.347, "PBEsol": 0.31}, "spin_in_its_sphere_in_HSE06": {"s": 0.152, "p": 0.081, "d": 0.02}, "isotropic_a_MHz": {"HSE06": -573, "DD-PBE0": -573, "r²SCAN": -586, "PBEsol": -553}, "axial_b_MHz": {"HSE06": -11.2, "DD-PBE0": -11.2, "r²SCAN": -11.1, "PBEsol": -8.44}, "principal_values_in_HSE06_MHz": [-595, -563, -560], "axis_of_b_in_HSE06": "-0.57 0.82 0.04", "quadrupole_coupling_eQVzz/h_MHz": {"HSE06": 25.2, "DD-PBE0": 25.3, "r²SCAN": 24.0, "PBEsol": 16.4}, "η_in_HSE06": 1.0}, {"nucleus": "⁷³Ge", "count": 1, "role": "the defect's own", "place_Å": "0.19 -1.41 0.73", "from_the_nearest_atom_with_the_most_spin_Å": 3.2, "neighbours": "4 N at 1.81 to 1.83 Å", "spin_on_each_atom": {"HSE06": 0.002, "DD-PBE0": 0.002, "r²SCAN": 0.002, "PBEsol": 0.004}, "spin_in_its_sphere_in_HSE06": {"p": 0.001}, "isotropic_a_MHz": {"HSE06": -0.04, "DD-PBE0": 0.01, "r²SCAN": -0.25, "PBEsol": -1.87}, "axial_b_MHz": {"HSE06": -0.15, "DD-PBE0": -0.15, "r²SCAN": -0.17, "PBEsol": -0.23}, "principal_values_in_HSE06_MHz": [-0.34, 0.13, 0.1], "axis_of_b_in_HSE06": "-0.53 0.83 0.16", "quadrupole_coupling_eQVzz/h_MHz": {"HSE06": 20.5, "DD-PBE0": 20.6, "r²SCAN": 19.4, "PBEsol": 17.9}, "η_in_HSE06": 0.65}, {"nucleus": "¹⁴N", "count": 1, "place_Å": "-1.00 1.54 1.01", "from_the_nearest_atom_with_the_most_spin_Å": 1.93, "neighbours": "2 Si at 1.66 to 1.69 Å and 1 Ge at 1.93 Å", "spin_on_each_atom": {"HSE06": 0.168, "DD-PBE0": 0.168, "r²SCAN": 0.17, "PBEsol": 0.158}, "spin_in_its_sphere_in_HSE06": {"s": 0.029, "p": 0.094}, "isotropic_a_MHz": {"HSE06": 89.7, "DD-PBE0": 90.0, "r²SCAN": 93.2, "PBEsol": 80.4}, "core's_part_of_a_in_HSE06_MHz": -5.82, "axial_b_MHz": {"HSE06": 7.28, "DD-PBE0": 7.32, "r²SCAN": 7.49, "PBEsol": 6.7}, "principal_values_in_HSE06_MHz": [104, 82.5, 82.3], "axis_of_b_in_HSE06": "-0.36 -0.28 0.89", "quadrupole_coupling_eQVzz/h_MHz": {"HSE06": -1.86, "DD-PBE0": -1.86, "r²SCAN": -1.78, "PBEsol": -1.78}, "η_in_HSE06": 0.25}, {"nucleus": "¹⁴N", "count": 1, "place_Å": "-1.00 1.59 -2.46", "from_the_nearest_atom_with_the_most_spin_Å": 1.91, "neighbours": "2 Si at 1.65 to 1.68 Å and 1 Ge at 1.91 Å", "spin_on_each_atom": {"HSE06": 0.162, "DD-PBE0": 0.162, "r²SCAN": 0.164, "PBEsol": 0.152}, "spin_in_its_sphere_in_HSE06": {"s": 0.028, "p": 0.09}, "isotropic_a_MHz": {"HSE06": 86.6, "DD-PBE0": 86.9, "r²SCAN": 90.1, "PBEsol": 77.5}, "core's_part_of_a_in_HSE06_MHz": -5.59, "axial_b_MHz": {"HSE06": 7.03, "DD-PBE0": 7.07, "r²SCAN": 7.24, "PBEsol": 6.45}, "principal_values_in_HSE06_MHz": [101, 79.7, 79.5], "axis_of_b_in_HSE06": "0.35 0.24 0.91", "quadrupole_coupling_eQVzz/h_MHz": {"HSE06": -1.88, "DD-PBE0": -1.89, "r²SCAN": -1.81, "PBEsol": -1.82}, "η_in_HSE06": 0.2}, {"nucleus": "²⁹Si", "count": 1, "place_Å": "-0.05 1.17 -3.74", "from_the_nearest_atom_with_the_most_spin_Å": 3.02, "neighbours": "4 N at 1.65 to 1.74 Å", "spin_on_each_atom": {"HSE06": 0.029, "DD-PBE0": 0.029, "r²SCAN": 0.03, "PBEsol": 0.032}, "spin_in_its_sphere_in_HSE06": {"s": 0.004, "p": 0.01, "d": 0.008}, "isotropic_a_MHz": {"HSE06": -41.3, "DD-PBE0": -41.3, "r²SCAN": -42.5, "PBEsol": -43.8}, "axial_b_MHz": {"HSE06": -4.36, "DD-PBE0": -4.37, "r²SCAN": -4.5, "PBEsol": -4.3}, "principal_values_in_HSE06_MHz": [-50.0, -37.0, -36.9], "axis_of_b_in_HSE06": "0.96 -0.14 -0.25"}, {"nucleus": "²⁹Si", "count": 1, "place_Å": "-0.04 1.19 2.32", "from_the_nearest_atom_with_the_most_spin_Å": 3.07, "neighbours": "4 N at 1.66 to 1.74 Å", "spin_on_each_atom": {"HSE06": 0.03, "DD-PBE0": 0.03, "r²SCAN": 0.031, "PBEsol": 0.033}, "spin_in_its_sphere_in_HSE06": {"s": 0.004, "p": 0.01, "d": 0.008}, "isotropic_a_MHz": {"HSE06": -40.8, "DD-PBE0": -40.8, "r²SCAN": -42.0, "PBEsol": -42.6}, "axial_b_MHz": {"HSE06": -4.56, "DD-PBE0": -4.57, "r²SCAN": -4.73, "PBEsol": -4.54}, "principal_values_in_HSE06_MHz": [-50.0, -36.3, -36.2], "axis_of_b_in_HSE06": "0.96 -0.11 0.27"}, {"nucleus": "²⁹Si", "count": 1, "place_Å": "-4.66 0.83 -0.71", "from_the_nearest_atom_with_the_most_spin_Å": 4.51, "neighbours": "4 N at 1.73 to 1.74 Å", "spin_on_each_atom": {"HSE06": 0.006, "DD-PBE0": 0.005, "r²SCAN": 0.005, "PBEsol": 0.006}, "spin_in_its_sphere_in_HSE06": {"s": 0.002, "p": 0.003}, "isotropic_a_MHz": {"HSE06": -20.6, "DD-PBE0": -20.5, "r²SCAN": -20.8, "PBEsol": -25.5}, "axial_b_MHz": {"HSE06": -1.02, "DD-PBE0": -1.03, "r²SCAN": -0.96, "PBEsol": -0.9}, "principal_values_in_HSE06_MHz": [-22.7, -19.6, -19.6], "axis_of_b_in_HSE06": "0.67 0.74 -0.01"}, {"nucleus": "²⁹Si", "count": 1, "place_Å": "2.92 0.85 -0.72", "from_the_nearest_atom_with_the_most_spin_Å": 3.15, "neighbours": "4 N at 1.70 to 1.75 Å", "spin_on_each_atom": {"HSE06": 0.007, "DD-PBE0": 0.007, "r²SCAN": 0.008, "PBEsol": 0.008}, "spin_in_its_sphere_in_HSE06": {"s": 0.002, "p": 0.002, "d": 0.001}, "isotropic_a_MHz": {"HSE06": -20.2, "DD-PBE0": -20.0, "r²SCAN": -22.6, "PBEsol": -24.2}, "axial_b_MHz": {"HSE06": -1.09, "DD-PBE0": -1.09, "r²SCAN": -1.15, "PBEsol": -0.92}, "principal_values_in_HSE06_MHz": [-22.3, -19.1, -19.1], "axis_of_b_in_HSE06": "-0.32 0.95 0.02"}], "agreement_between_methods": {"about": "Each is against HSE06. The overlap is 1 − Σ|s − s′|/Σ(|s| + |s′|) over all atoms, and is 1 where their spins are the same. The counts and the mean are over the shells above that have a principal value of 5 MHz or more in HSE06, and the mean is of the changes' sizes, in the principal value whose axis lies nearest to that of HSE06's largest. DD-PBE0 has nearly HSE06's share of exact exchange in this host, so their agreement is little test.", "DD-PBE0": {"overlap_of_the_atoms'_spins": 1.0, "shells_with_the_same_sign_of_a": "7 of 7", "same_strongest_shell": true, "mean_change_in_the_largest_principal_value_percent": 0}, "r²SCAN": {"overlap_of_the_atoms'_spins": 0.98, "shells_with_the_same_sign_of_a": "7 of 7", "same_strongest_shell": true, "mean_change_in_the_largest_principal_value_percent": 4}, "PBEsol": {"overlap_of_the_atoms'_spins": 0.93, "shells_with_the_same_sign_of_a": "7 of 7", "same_strongest_shell": true, "mean_change_in_the_largest_principal_value_percent": 10}}, "host_crystal": {"space_group": "P6_3/m", "primitive_cell_Å": ["0.0000 0.0000 -2.9061", "3.8027 -6.5865 0.0000", "-7.6055 0.0000 0.0000"], "supercell_matrix": [[0, 2, 1], [0, 1, -1], [-4, -1, 0]], "nearest_image_Å": 13.2}, "run_times": ["a rough start in PBEsol or PBEsol+U, an HSE06 relaxation, and the couplings in HSE06 and then in the three other methods, in VASP (168 atoms): 5,212 s on 16 vCPUs (AMD EPYC)."]}